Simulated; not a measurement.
{"formula": "RbCmTe4", "space_group": "P4/nbm", "property": "orbital make-up of the electronic states", "method": {"name": "r²SCAN+rVV10, with Löwdin's projections of the states", "program": "our DFT code", "known_error": "In our tests on 61 crystals, our DFT code and VASP agreed within 0.05 eV on a centre and 1 point on a share nine times in ten, but another choice of orbitals often changes a share by 10 to 60% of itself, and typically moves a centre by 0.1 eV, or by 0.3 for an early metal's d and 0.7 for a metal's p."}, "notes": ["Our DFT code projects the states on free atoms' orbitals, made orthogonal by Löwdin's method, and our own script averages over energy, so counts and shares are approximate.", "A shell's centre is the mean energy of the middle 80% of its filled states, over all its element's atoms, and its marks are the means around their 10% and 90% points. Its count includes its share of the bonds, so a formally empty shell has one too.", "Energies are from the valence-band top, and states are counted down to −12 eV, or −17 for Rb 4p, Cm 6d, Te 5s and Te 5p. A shell may have gaps between its marks, so its centre is a mean and needn't be a level. Weight in a distant band can pull a mark far out, and the centre too.", "In reality the 5f states of Cm are much changed by spin–orbit coupling and by correlation, which are left out, so their figures are only a rough guide.", "The shares of the highest filled and the lowest empty state are means over any states that are degenerate with them. Those within 0.3 eV can differ, since a flatter band nearby can outweigh that state.", "The rest of the states lies in shells that aren't named, such as most elements' outer s, or in no orbital, as between the atoms. Most metals' empty p shells aren't projected on, so their neighbours' counts and shares take in part of that weight.", "The d shell of Cm is wide enough to take in part of the neighbours' states, so its weight in the filled states can be too high.", "These states are calculated without spin–orbit coupling, which would split Rb 4p and Te 5p.", "The remaining notes are on the crystal's structure and ground state.", "Nearly all the compounds of Cm from which the hull is built are copies of like elements' compounds, so a missing competing phase is likelier than usual.", "Without spin–orbit coupling, a narrow gap in r²SCAN+rVV10 of a compound of Sb, Te, Hg or Tl can be too wide as well as too narrow.", "r²SCAN+rVV10 can choose the wrong magnetic order, or give one to a crystal that really has none."], "caution": "The crystal's structure or ground state is in some doubt; see the notes after the results.", "structure": {"origin_choice": 2, "cell": {"a": 6.894, "c": 9.008}, "sites": [["Rb", "2a", 0.25, 0.25, 0], ["Cm", "2b", 0.25, 0.25, 0.5], ["Te", "8m", 0.1066, 0.8934, 0.2934]], "relaxed_in": "r²SCAN+rVV10", "starting_structure": "a calculated one, made by putting other elements into a structure from the Materials Project or the Crystallography Open Database, with its cell estimated from like compounds, by learned potentials and a fit to DFT's volumes"}, "values": {"filled_shells": {"Rb 4p": {"electrons_per_atom": 6.0, "centre_eV": -11.72, "lower_mark_eV": -11.9, "upper_mark_eV": -11.6}, "Cm 6d": {"electrons_per_atom": 2.1, "centre_eV": null, "lower_mark_eV": null, "upper_mark_eV": -1.2}, "Cm 5f": {"electrons_per_atom": 7.1, "centre_eV": -3.79, "lower_mark_eV": -3.9, "upper_mark_eV": -3.4}, "Te 5s": {"electrons_per_atom": 1.8, "centre_eV": -11.25, "lower_mark_eV": -12.7, "upper_mark_eV": -8.9}, "Te 5p": {"electrons_per_atom": 4.4, "centre_eV": -2.79, "lower_mark_eV": -5.1, "upper_mark_eV": -1.2}}, "shares_within_0.3_eV_of_the_valence_band_top_percent": {"Te 5p": 75, "Cm 5f": 12, "Cm 6d": 11, "the rest": 1}, "shares_within_0.3_eV_of_the_conduction_band_bottom_percent": {"Te 5p": 60, "Cm 6d": 16, "Cm 5f": 10, "Te 5s": 7, "the rest": 7}, "shares_of_the_highest_filled_state_percent": {"Te 5p": 71, "Cm 5f": 16, "Cm 6d": 11, "the rest": 1}, "shares_of_the_lowest_empty_state_percent": {"Te 5p": 51, "Cm 6d": 26, "Te 5s": 11, "Cm 5f": 4, "the rest": 8}}, "ground_state": {"method": "r²SCAN+rVV10", "program": "our DFT code", "energy_above_hull_meV_per_atom": 0, "magnetic_order": "antiferromagnetic"}, "notes_on_the_results": {"notes": ["Part of Cm 6d lies far down, among the s bands, which pull its lower mark down to −11.2 eV, and can pull its centre too, which comes out at −3.62 eV, so neither is given as a value.", "The highest energy at which Rb 4p holds most of the states is −11.55 eV, and the next band begins 0.80 eV above that.", "The remaining notes are on the crystal's structure and ground state.", "The ground state's band edges weren't searched for again with spin–orbit coupling, so its gap with that may be too wide."]}, "run_times": {"this_property": ["Our DFT code, r²SCAN+rVV10 single point with density of states (24 atoms, 36 k-points, 6×6×6 k-mesh for the density of states, spin-polarised): 5.2 min on 16 vCPUs (Intel Xeon)."]}}